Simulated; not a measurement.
{"material": "amorphous SiO₂/largely crystalline HfO₂ with an oxide layer of 75% Ra and 25% Ta", "family": "dipole layers between amorphous silica and largely crystalline hafnia", "design": {"dopant": "Ra", "codopant": "Ta", "share": 25}, "added_cations_1e14_per_cm2": {"Ra": 5.44, "Ta": 1.81}, "method": "Learned potentials made this structure. NEP89 quenched the two films, and PET-MAD relaxed them, and then, with every mass set to 25 u, melted the middle of the stack at 5000 K, held it at 3200 K for 4.5 ps, cooled it to 1400 K in 9 ps and then to 100 K, and relaxed it. r²SCAN at 500 eV (PAW, Γ point, dipole correction) then relaxed it for up to 12 steps, towards 0.12 eV/Å. Atoms tagged 0 stayed where the potentials put them, and those tagged 2 moved as one body. The undoped stacks' and crystalline oxides' values were calculated beforehand in the DFT code, with the same PAW files. A threshold shift is the vacuum step of a blank, which is the same stack with a layer of HfO₂, less this stack's.", "check_against_measurements": "This method missed its check: for six elements, differences between mean shifts were 0.32 V off, where 0.25 was allowed and predicting no change gives 0.44. That supports a large change's direction, and not its size. The other quantities are unchecked. No measured shift was compared for Ra.", "limits": "There is no silicon channel, gate metal or fixed charge, and the layer was put at the interface by hand. The potentials have no explicit long-range electrostatics. PET-MAD's energies favour large dipoles more than r²SCAN's do, so it probably exaggerates differences between layers. The slab's free faces can set its gap. The melt's height is fixed by an assumed volume for each oxide, which the added thickness mostly repeats.", "note": "This is one small glass. Its step scatters from glass to glass by 0.6 to 1.2 V, depending on the layer, so only the mean of many is a prediction. A state's shares are as the DFT code divides it among the atoms, and another division would give other shares.", "zero_of_the_shifts": "The blank only adds HfO₂ to HfO₂, which should shift nothing, yet its vacuum step lies 0.26 ± 0.05 V from that of the stack with no layer, for an unknown cause. So the zero of these shifts is unsure by about that much, and those from the blank were mostly more negative than the measured ones.", "threshold_shift_of_all_cells_V": {"mean": -0.951, "standard_error": 0.089, "cells": 128, "mean_from_the_stack_with_no_layer": -0.686}, "r2SCAN": {"vacuum_step_hafnia_less_silica_eV": -0.591, "slab_gap_eV": 4.043, "highest_filled_state_shares": {"Si": 0.0, "O": 0.93, "Hf": 0.06, "Ra": 0.01, "Ta": 0.0}, "lowest_empty_state_shares": {"Si": 0.1, "O": 0.64, "Hf": 0.12, "Ra": 0.09, "Ta": 0.06}, "threshold_shift_V": -1.811, "largest_force_left_eV_per_angstrom": 1.166, "dopants": {"Ra": {"effective_coordination_number": 6.01, "oxygen_bond_angstrom": 2.814, "share_of_its_oxygens_on_Si": 0.38, "share_of_its_oxygens_on_Hf": 0.5}, "Ta": {"effective_coordination_number": 4.19, "oxygen_bond_angstrom": 1.882, "share_of_its_oxygens_on_Si": 0.33, "share_of_its_oxygens_on_Hf": 0.22}}, "Si_O_Si_bridges": 45, "oxygens_on_one_Si": 6, "O_O_bonds": 0}, "structure_from_the_learned_potentials": {"cell_angstrom": [10.5, 10.5, 30.0], "elements": "Si O O O O O Si Si Si O O Si O O O O Si O Si O O Si Si O O O Si O O Si O O Si Si O Si O Si O O Si Si Si O O O O O Si O O O O O O O O O Si O O O Si O Si O Si O O O Si O Hf Hf Hf O O O O O O O O O O O O Hf Hf Hf O O Hf Hf Hf O Hf Hf O Hf Hf O O O O O Hf O O O Hf Hf O Hf O O O Hf O Hf O O O O O O O O Hf O O O O O O Hf Hf Hf O Hf O O O O Ra O O Ta O O Ra O O O O Ra O Ra Ra Ta Ra O O", "tags": "1110001011101001010110000001010001111000110010010101001010110110100101012222112221122111111211222121212111221111211122122111122222122121222111221111111111111111111", "positions_angstrom": [[10.324, 5.144, 12.628], [8.914, 5.55, 9.962], [4.664, 9.819, 10.172], [1.648, 9.165, 5.696], [3.771, 7.743, 5.318], [7.476, 1.032, 5.959], [1.5, 2.66, 13.1], [8.667, 5.42, 8.372], [7.846, 4.903, 10.982], [0.92, 1.158, 12.671], [5.194, 3.374, 11.429], [5.131, 8.196, 6.105], [0.446, 9.034, 12.183], [7.151, 5.95, 8.252], [3.136, 3.356, 7.261], [7.413, 3.548, 10.174], [9.757, 3.975, 6.35], [8.796, 4.697, 12.291], [4.71, 3.02, 7.233], [2.232, 3.15, 11.709], [2.011, 4.361, 9.38], [0.182, 9.459, 6.312], [2.316, 7.725, 6.014], [6.136, 0.165, 7.981], [9.752, 8.157, 5.974], [8.655, 4.036, 7.538], [6.038, 0.501, 6.421], [2.355, 10.134, 10.951], [9.465, 2.635, 5.544], [2.232, 4.6, 10.941], [4.958, 1.707, 6.295], [1.26, 6.576, 5.595], [10.224, 6.617, 6.159], [3.49, 8.937, 10.871], [4.965, 5.191, 13.524], [5.995, 2.789, 10.119], [9.921, 8.844, 14.567], [5.891, 5.716, 7.263], [1.317, 1.88, 8.563], [0.708, 3.971, 7.067], [6.093, 10.34, 9.601], [5.044, 4.968, 11.964], [0.189, 0.71, 8.721], [9.818, 6.382, 7.731], [8.518, 8.139, 12.337], [0.458, 9.828, 7.888], [9.933, 0.17, 5.596], [6.271, 1.24, 10.422], [9.016, 1.282, 6.312], [0.416, 3.864, 13.487], [6.062, 6.858, 6.089], [10.454, 0.411, 10.296], [9.345, 1.273, 7.933], [4.539, 5.926, 8.155], [3.355, 7.662, 9.935], [2.402, 7.455, 7.624], [10.293, 6.568, 13.409], [9.585, 5.311, 5.421], [0.872, 10.452, 11.548], [3.629, 5.357, 11.234], [4.741, 8.423, 7.676], [3.641, 8.376, 12.368], [9.94, 8.176, 13.137], [5.104, 2.772, 8.777], [7.395, 9.288, 12.086], [5.697, 9.625, 5.598], [1.774, 3.389, 8.132], [0.908, 5.384, 11.453], [5.662, 4.224, 6.663], [6.107, 8.886, 12.987], [3.788, 7.325, 8.431], [7.162, 9.412, 10.443], [4.416, 4.441, 24.242], [7.916, 9.694, 24.26], [6.166, 1.777, 23.146], [7.916, 0.662, 22.868], [2.782, 9.739, 20.362], [0.708, 10.018, 18.869], [6.167, 8.399, 24.63], [4.417, 3.188, 22.658], [7.92, 8.443, 22.675], [6.044, 9.613, 20.28], [5.976, 5.933, 17.379], [6.164, 5.588, 24.675], [6.162, 0.343, 24.682], [0.62, 4.826, 19.487], [8.239, 2.131, 18.82], [2.437, 5.98, 19.364], [4.409, 8.506, 20.402], [6.429, 5.962, 19.369], [6.284, 7.183, 21.016], [4.416, 0.661, 22.86], [9.674, 6.229, 19.1], [1.076, 3.235, 20.611], [4.415, 9.695, 24.257], [0.915, 0.662, 22.861], [0.916, 4.443, 24.248], [7.746, 3.104, 20.455], [4.418, 8.441, 22.674], [4.409, 7.181, 17.127], [7.914, 4.441, 24.246], [2.946, 5.755, 17.445], [2.666, 0.345, 24.678], [4.16, 8.857, 18.182], [9.671, 9.931, 20.969], [2.914, 4.334, 20.413], [2.667, 7.031, 23.155], [9.662, 3.149, 24.621], [8.265, 4.967, 19.914], [4.445, 6.665, 19.345], [4.432, 2.92, 20.531], [0.908, 8.716, 20.542], [9.669, 8.402, 24.631], [7.897, 8.752, 20.502], [0.932, 7.384, 18.95], [9.006, 2.288, 14.968], [7.916, 5.917, 22.862], [9.665, 1.78, 23.15], [6.094, 1.864, 14.691], [9.667, 7.032, 23.156], [2.668, 5.59, 24.675], [6.18, 1.935, 21.059], [2.554, 7.27, 21.004], [9.692, 7.358, 20.939], [2.581, 1.893, 21.002], [2.667, 3.15, 24.613], [0.911, 3.189, 22.664], [9.667, 0.344, 24.682], [2.666, 1.778, 23.144], [7.915, 3.189, 22.66], [9.677, 2.248, 20.986], [9.666, 5.59, 24.676], [0.917, 5.914, 22.862], [4.172, 1.882, 18.893], [0.916, 8.44, 22.674], [9.644, 0.713, 19.42], [0.916, 9.696, 24.256], [6.166, 7.032, 23.154], [6.165, 3.147, 24.615], [2.447, 0.763, 18.916], [5.894, 4.08, 19.76], [7.904, 7.368, 18.913], [4.417, 5.914, 22.857], [2.666, 8.402, 24.628], [4.409, 1.113, 12.795], [7.794, 10.317, 15.816], [7.907, 0.22, 12.729], [4.529, 8.283, 14.155], [8.286, 9.914, 18.83], [2.543, 2.548, 14.289], [4.54, 3.936, 15.708], [0.833, 2.089, 18.958], [3.347, 7.258, 15.256], [5.697, 8.01, 15.662], [6.432, 5.639, 11.344], [6.055, 0.351, 17.761], [9.632, 5.767, 17.204], [8.17, 7.608, 16.082], [1.526, 9.224, 16.082], [7.771, 1.056, 14.501], [0.177, 3.53, 16.504], [2.483, 0.786, 17.024], [3.895, 9.874, 14.684]]}, "structure_after_r2SCAN": {"cell_angstrom": [10.5, 10.5, 30.0], "elements": "Si O O O O O Si Si Si O O Si O O O O Si O Si O O Si Si O O O Si O O Si O O Si Si O Si O Si O O Si Si Si O O O O O Si O O O O O O O O O Si O O O Si O Si O Si O O O Si O Hf Hf Hf O O O O O O O O O O O O Hf Hf Hf O O Hf Hf Hf O Hf Hf O Hf Hf O O O O O Hf O O O Hf Hf O Hf O O O Hf O Hf O O O O O O O O Hf O O O O O O Hf Hf Hf O Hf O O O O Ra O O Ta O O Ra O O O O Ra O Ra Ra Ta Ra O O", "tags": "1110001011101001010110000001010001111000110010010101001010110110100101012222112221122111111211222121212111221111211122122111122222122121222111221111111111111111111", "positions_angstrom": [[10.39, 4.939, 12.576], [8.912, 5.522, 9.962], [4.5, 10.062, 10.127], [1.648, 9.165, 5.696], [3.771, 7.743, 5.318], [7.476, 1.032, 5.959], [1.535, 2.422, 13.05], [8.667, 5.42, 8.372], [7.881, 4.792, 10.979], [0.862, 0.985, 12.555], [5.246, 3.187, 11.354], [5.131, 8.196, 6.105], [0.234, 8.87, 11.945], [7.151, 5.95, 8.252], [3.136, 3.356, 7.261], [7.451, 3.5, 10.072], [9.757, 3.975, 6.35], [8.861, 4.47, 12.239], [4.71, 3.02, 7.233], [2.341, 2.966, 11.719], [2.129, 4.283, 9.419], [0.182, 9.459, 6.312], [2.316, 7.725, 6.014], [6.136, 0.165, 7.981], [9.752, 8.157, 5.974], [8.655, 4.036, 7.538], [6.038, 0.501, 6.421], [2.092, 10.017, 10.631], [9.465, 2.635, 5.544], [2.358, 4.424, 11.006], [4.958, 1.707, 6.295], [1.26, 6.576, 5.595], [10.224, 6.617, 6.159], [3.385, 9.076, 10.795], [5.176, 4.543, 13.652], [6.072, 2.678, 10.058], [9.356, 8.661, 14.125], [5.891, 5.716, 7.263], [1.317, 1.88, 8.563], [0.708, 3.971, 7.067], [6.002, 10.285, 9.569], [5.134, 4.672, 12.091], [0.189, 0.71, 8.721], [9.818, 6.382, 7.731], [8.333, 7.695, 11.917], [0.458, 9.828, 7.888], [9.933, 0.17, 5.596], [6.445, 1.144, 10.341], [9.016, 1.282, 6.312], [0.44, 3.648, 13.43], [6.062, 6.858, 6.089], [10.287, 0.425, 10.245], [9.345, 1.273, 7.933], [4.539, 5.926, 8.155], [3.436, 7.72, 9.942], [2.402, 7.455, 7.624], [10.231, 6.431, 13.243], [9.585, 5.311, 5.421], [0.722, 10.328, 11.426], [3.713, 5.212, 11.428], [4.741, 8.423, 7.676], [3.443, 8.733, 12.352], [9.693, 7.936, 12.77], [5.104, 2.772, 8.777], [7.116, 8.79, 11.928], [5.697, 9.625, 5.598], [1.774, 3.389, 8.132], [1.013, 5.211, 11.454], [5.662, 4.224, 6.663], [5.927, 8.191, 12.86], [3.788, 7.325, 8.431], [6.827, 9.102, 10.314], [4.013, 3.839, 23.952], [7.513, 9.092, 23.97], [5.763, 1.175, 22.855], [7.513, 0.06, 22.578], [2.345, 9.143, 20.194], [0.312, 9.432, 18.633], [5.764, 7.798, 24.339], [4.014, 2.586, 22.367], [7.517, 7.841, 22.385], [5.63, 8.972, 20.032], [5.523, 5.408, 17.035], [5.761, 4.987, 24.385], [5.76, -0.259, 24.391], [0.218, 4.26, 19.188], [7.824, 1.531, 18.564], [2.021, 5.41, 19.036], [3.977, 7.93, 20.145], [6.035, 5.415, 19.029], [5.871, 6.534, 20.735], [4.013, 0.059, 22.57], [9.257, 5.653, 18.676], [0.699, 2.675, 20.317], [4.012, 9.094, 23.967], [0.512, 0.06, 22.571], [0.513, 3.841, 23.957], [7.343, 2.544, 20.142], [4.015, 7.839, 22.384], [3.941, 6.718, 16.85], [7.511, 3.839, 23.956], [2.547, 5.2, 17.092], [2.263, -0.256, 24.388], [3.581, 8.368, 17.973], [9.305, 9.349, 20.751], [2.534, 3.742, 20.038], [2.264, 6.429, 22.864], [9.259, 2.547, 24.33], [7.859, 4.382, 19.512], [4.034, 6.151, 19.002], [4.046, 2.318, 20.22], [0.483, 8.114, 20.27], [9.266, 7.8, 24.341], [7.509, 8.132, 20.224], [0.528, 6.811, 18.623], [9.493, 0.889, 15.192], [7.514, 5.315, 22.572], [9.262, 1.178, 22.859], [6.568, 1.167, 14.893], [9.264, 6.43, 22.865], [2.265, 4.988, 24.385], [5.78, 1.373, 20.77], [2.138, 6.631, 20.713], [9.289, 6.75, 20.635], [2.212, 1.321, 20.718], [2.264, 2.548, 24.323], [0.508, 2.587, 22.373], [9.264, -0.257, 24.392], [2.263, 1.176, 22.854], [7.512, 2.588, 22.37], [9.276, 1.687, 20.711], [9.263, 4.988, 24.385], [0.514, 5.312, 22.571], [3.798, 1.298, 18.559], [0.513, 7.838, 22.383], [9.253, 0.143, 19.192], [0.513, 9.094, 23.966], [5.764, 6.43, 22.864], [5.762, 2.546, 24.324], [2.102, 0.124, 18.632], [5.477, 3.52, 19.426], [7.502, 6.793, 18.594], [4.014, 5.312, 22.566], [2.263, 7.8, 24.337], [4.821, 1.063, 12.938], [7.662, 9.234, 15.908], [7.57, -0.343, 12.685], [4.318, 8.242, 14.111], [7.903, 9.344, 18.668], [2.471, 2.228, 14.314], [4.365, 3.146, 15.98], [0.491, 1.483, 18.727], [2.978, 7.186, 14.981], [5.33, 7.737, 15.655], [6.48, 5.448, 11.487], [5.761, -0.367, 17.447], [9.257, 5.197, 16.805], [7.581, 6.483, 15.246], [0.727, 8.65, 16.03], [8.022, -0.035, 14.649], [0.264, 2.85, 16.275], [1.963, 0.244, 16.764], [4.015, 9.848, 14.746]]}, "run_times": ["melt and quench of 2 cells with the learned potential PET-MAD, 64 runs (163 atoms): 2,093 to 5,482 s each on 4 vCPUs (AMD EPYC, Intel Xeon).", "r²SCAN relaxation, 128 runs (163 atoms): 359 to 2,235 s each on 16 vCPUs (AMD EPYC, Intel Xeon).", "HSE06 single point, 4 runs (163 atoms): 521 to 1,198 s each on 16 vCPUs (AMD EPYC, Intel Xeon)."]}